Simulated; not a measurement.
{"formula": "VRuAs", "space_group": "F-43m", "property": "refractive index and optical absorption", "method": {"name": "r²SCAN by independent particles, moved to HSE06's gap, without excitons, local fields, phonons or spin–orbit coupling", "program": "dft", "known_error": "In our tests on 54 crystals with direct gaps over 1.2 eV, it missed the refractive index measured below the gap by 3% on average, while Abbe numbers were about a quarter too high, and absorption near the edge was often only half the measured."}, "notes": ["The onsets share the error of HSE06's gap. In our tests on 13 compounds of Ru, Rh or Os without moments, to which it gave under 2.3 eV, HSE06's gap was always wider than the measured one, by 0.35 eV on average.", "Coordinates of k are in the reciprocal axes of the conventional cell."], "caution": "Some of these results are doubtful; see the notes after them.", "structure": {"cell": {"a": 5.75}, "sites": [["V", "4a", 0, 0, 0], ["Ru", "4c", 0.25, 0.25, 0.25], ["As", "4b", 0.5, 0.5, 0.5]], "relaxed_in": "r²SCAN", "starting_structure": "a calculated one from the Open Quantum Materials Database"}, "values": {"refractive_index_at_long_wavelengths": 4.63, "electronic_permittivity": 21.4, "refractive_index_at_589_nm": 6.15, "abbe_number": null, "onset_of_direct_absorption_at_1_per_μm_eV": 1.93, "onset_above_band_gap_eV": 0.77, "onset_of_direct_absorption_at_10_per_μm_eV": 1.94, "direct_absorption_at_589_nm_per_μm": 61, "efficiency_of_an_ideal_solar_cell_0.5_μm_thick_by_direct_absorption_percent": 12.6}, "ground_state": {"method": "r²SCAN", "program": "dft", "energy_above_hull_meV_per_atom": 0, "magnetic_order": "none"}, "notes_on_the_results": {"notes": ["Every transition is moved up by 0.57 eV, which makes the least direct gap 1.93 eV, as in HSE06. The band gap in HSE06 is 1.16 eV, and without phonons nothing is absorbed between the two.", "The transition across r²SCAN's least direct gap, at a point near k = (0.76, 0.48, 0), is weak: its Kane energy 2|p|²/m is 0.65 eV, as a mean over polarisations. No transition at that point up to 3.0 eV higher has a mean Kane energy of 1 eV. But absorption is strong just above that gap, so the transition across the least direct gap doesn't describe the edge.", "Up to 9 eV, the mean ε₂, smoothed, has peaks of 37 at 2.3 eV, 33 at 4.5 eV, 9.6 at 7.2 eV and 7.6 at 8.7 eV.", "Light of 589 nm lies above the direct gap, so the index there is the real part of a complex one, which we haven't tested and which can change fast with the wavelength. The index doesn't rise from 656 nm to 486, where it is 7.14 and 4.58, so it has no Abbe number.", "Sunlight (AM1.5G) offers 41.8 mA/cm² above the band gap of 1.16 eV, of which a film 500 nm thick on a mirror, with no reflection at its front, absorbs 16.2 by direct transitions. With only the radiative loss of a perfect absorber with that gap, a film's efficiency would be 12.6%. With so indirect a gap a real film also absorbs with a phonon's help, as silicon does, and could be far more efficient.", "The remaining notes are on the crystal's structure and ground state.", "Learned potentials relaxed some other structures of this formula and put them higher, and DFT didn't calculate them, so one may still be lower.", "In r²SCAN, a gap as narrow as this crystal's is often half the real one, or less."]}, "run_times": {"this_property": ["HSE06 single point with band energies (3 atoms, 7×7×7 k-mesh, bands at 7 k-points): 14 s on 16 vCPUs (AMD EPYC).", "r²SCAN single point with independent-particle optics, 2 runs (3 atoms, 9×9×9 k-mesh): 6 s (1 k-point for the optics, 15 empty bands) and 16 s (21 empty bands) on 4 vCPUs (AMD EPYC).", "Together these used 5.2 vCPU-minutes."]}}